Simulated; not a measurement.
{"formula": "Rh2AuSn4", "space_group": "R-3m", "property": "electric field gradients and quadrupole couplings", "method": {"name": "r²SCAN", "program": "dft", "known_error": "These runs use's own PAW data, which differ from the ground state's."}, "notes": ["The gradients are for atoms at rest. Vzz is the tensor's principal value of largest size. A coupling is the size of eQVzz/h, for the isotope's tabulated quadrupole moment Q (Stone, IAEA, INDC(NDS)-0833, 2021). A site's number counts its element's sites in the structure's order.", "Spin–orbit coupling is left out, which can move the gradients at and beside Au and Sn. In our tests it moved some heavy elements' by next to nothing, and Bi's in Bi₂Se₃ by over half."], "caution": "Some of these results are doubtful; see the notes after them.", "values": {"sites": {"Rh": {"Vzz_1e21_V_per_m2": -3.93, "asymmetry": 0.0}, "Au": {"Vzz_1e21_V_per_m2": -29.6, "asymmetry": 0.0, "Vzz_axis": "along c (towards a neighbouring Rh)", "isotope": "197Au", "quadrupole_coupling_size_MHz": 391, "highest_NQR_line_MHz": 196}, "Sn1": {"Vzz_1e21_V_per_m2": 0.15, "asymmetry": 0.0}, "Sn2": {"Vzz_1e21_V_per_m2": 12.1, "asymmetry": 0.0}}}, "structure": {"cell": {"a": 4.251, "c": 28.135}, "sites": [["Rh", "6c", 0, 0, 0.0982], ["Au", "3a", 0, 0, 0], ["Sn", "6c", 0, 0, 0.1981], ["Sn", "6c", 0, 0, 0.3873]], "relaxed_in": "r²SCAN", "starting_structure": "a calculated one from the Alexandria database"}, "ground_state": {"method": "r²SCAN", "program": "dft", "energy_above_hull_meV_per_atom": 8, "magnetic_order": "none"}, "notes_on_the_results": {"notes": ["By Löwdin's projections in the DFT code, Au's d orbitals hold 9.60 electrons, and dxy + dx²−y² − (dxz + dyz)/2 − dz² is +0.02, with z along the axis of Vzz. These counts move charge from anions to cations, so they compare only between sites with like neighbours, and to about 0.03 electron. A positive imbalance makes Vzz more positive, but uneven p orbitals, which aren't counted, often outweigh it.", "The gradient at Au is less sure than the known error says. Those of linear gold(I) were 11 to 38% too small, and those of square-planar gold(III) up to 1.9 mm/s off, most of all where the measured one is near zero.", "At Rh, Sn1 and Sn2, a coarser mesh of k-points may change the gradient by up to a quarter, or by 0.04 × 10²¹ V/m² where it is small."]}, "run_times": {"this_property": ["r²SCAN single point with electric field gradients (7 atoms, 3,267 k-points): 1.8 min on 4 vCPUs (Intel Xeon).", "r²SCAN single point with electric field gradients on a coarser k-mesh as a check (7 atoms, 1,350 k-points): 47 s on 4 vCPUs (Intel Xeon).", "r²SCAN single point (7 atoms, 722 k-points): 16 s on 4 vCPUs (AMD EPYC).", "Together these used 11 vCPU-minutes."]}}